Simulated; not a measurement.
{"formula": "Y2IrAgC", "space_group": "P4/mmm", "property": "electric field gradients and quadrupole couplings", "method": {"name": "r²SCAN", "program": "dft", "known_error": "These runs use's own PAW data, which differ from the ground state's."}, "notes": ["The gradients are for atoms at rest. Vzz is the tensor's principal value of largest size. A coupling is the size of eQVzz/h, for the isotope's tabulated quadrupole moment Q (Stone, IAEA, INDC(NDS)-0833, 2021).", "Spin–orbit coupling is left out, which can move the gradients at and beside Ir. In our tests it moved some heavy elements' by next to nothing, and Bi's in Bi₂Se₃ by over half."], "caution": "Some of these results are doubtful; see the notes after them.", "structure": {"cell": {"a": 5.016, "c": 3.849}, "sites": [["Y", "2e", 0, 0.5, 0.5], ["Ir", "1a", 0, 0, 0], ["Ag", "1c", 0.5, 0.5, 0], ["C", "1b", 0, 0, 0.5]], "relaxed_in": "r²SCAN", "starting_structure": "a calculated one from the Open Quantum Materials Database"}, "values": {"sites": {"Y": {"Vzz_1e21_V_per_m2": -13.6, "asymmetry": 0.57}, "Ir": {"Vzz_1e21_V_per_m2": -63.4, "asymmetry": 0.0, "Vzz_axis": "along c (towards a neighbouring C)", "isotope": "191Ir", "quadrupole_coupling_size_MHz": 1252, "highest_NQR_line_MHz": 626}, "Ag": {"Vzz_1e21_V_per_m2": -4.47, "asymmetry": 0.0}, "C": {"Vzz_1e21_V_per_m2": -3.37, "asymmetry": 0.0}}}, "ground_state": {"method": "r²SCAN", "program": "dft", "energy_above_hull_meV_per_atom": 0, "magnetic_order": "none"}, "notes_on_the_results": {"notes": ["By Löwdin's projections in the DFT code, Ir's d orbitals hold 7.77 electrons, and dxy + dx²−y² − (dxz + dyz)/2 − dz² is +0.62, with z along the axis of Vzz. These counts move charge from anions to cations, so they compare only between sites with like neighbours, and to about 0.03 electron. A positive imbalance makes Vzz more positive, but uneven p orbitals, which aren't counted, often outweigh it.", "The gradient at Ir is less sure than the known error says.", "At Y, Ag and C, a coarser mesh of k-points may change the gradient by up to a quarter, or by 0.04 × 10²¹ V/m² where it is small."]}, "run_times": {"this_property": ["r²SCAN single point with electric field gradients (5 atoms, 3,840 k-points): 26 s on 4 vCPUs (Intel Xeon).", "r²SCAN single point with electric field gradients on a coarser k-mesh as a check (5 atoms, 1,944 k-points): 30 s on 4 vCPUs (Intel Xeon).", "r²SCAN single point (5 atoms, 882 k-points): 14 s on 4 vCPUs (Intel Xeon).", "Together these used 4.7 vCPU-minutes."]}}